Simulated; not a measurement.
{"formula": "Cs3CdCl5", "space_group": "I4/mcm", "property": "dielectric response", "method": {"name": "r²SCAN perturbation theory for the field, and r²SCAN+rVV10 finite displacements for the vibrations, at 0 K", "program": "dft", "known_error": "In our tests against measurements, in r²SCAN, electronic permittivities of main-group and closed-shell compounds were typically 4% too high (65 crystals), and static ones under 20 were 4% off (85, mostly measured at room temperature)."}, "notes": ["The indices and the reflectance, at normal incidence, hold well below the gap and above the vibrations, and the polarisability is by Clausius and Mossotti's relation. A single permittivity is a mean over directions, and the single index and the reflectance follow from the mean electronic permittivity. The principal indices are listed lowest first, and the birefringence is their spread.", "Tensors have x along a and y in the plane of a and b, and a Born tensor is that of the atom at its site's listed position, with a row for each direction of the field. An element's sites are numbered in the structure's order.", "The listed frequencies are harmonic, at Γ and transverse, with each degenerate set given once. Stability away from Γ wasn't calculated.", "The remaining notes are on the crystal's structure and ground state.", "The gap of a halide in r²SCAN+rVV10 is typically 25 to 35% too narrow, by our tests."], "values": {"static_permittivity": 6.97, "electronic_permittivity": 2.65, "ionic_permittivity": 4.32, "refractive_index": 1.63, "principal_refractive_indices": [1.626, 1.626, 1.632], "birefringence": 0.006, "reflectance_below_the_gap": 0.057, "electronic_polarisability_Å3_per_formula_unit": 26.3, "static_permittivity_tensor": [[5.97, 0, 0], [0, 5.97, 0], [0, 0, 8.98]], "electronic_permittivity_tensor": [[2.65, 0, 0], [0, 2.65, 0], [0, 0, 2.66]], "born_charges_e": [{"site": "Cs1", "mean": 1.29, "tensor": [[1.29, 0, 0], [0, 1.29, 0], [0, 0, 1.28]]}, {"site": "Cs2", "mean": 1.3, "tensor": [[1.32, -0.03, 0], [-0.03, 1.32, 0], [0, 0, 1.25]]}, {"site": "Cd", "mean": 1.96, "tensor": [[1.89, 0, 0], [0, 1.89, 0], [0, 0, 2.1]]}, {"site": "Cl1", "mean": -1.28, "tensor": [[-1.34, 0.07, 0], [-0.07, -1.34, 0], [0, 0, -1.16]]}, {"site": "Cl2", "mean": -1.14, "tensor": [[-1.12, -0.21, -0.2], [-0.21, -1.12, -0.2], [-0.21, -0.21, -1.18]]}], "infrared_active_frequencies_cm-1": [36, 42, 49, 61, 65, 79, 88, 91, 95, 126, 132, 266, 273], "permittivity_that_each_adds": [0.87, 0.04, 0.12, 0.52, 0.1, 0.31, 0.4, 1.15, 0.22, 0.3, 0.04, 0.15, 0.09], "other_optical_frequencies_cm-1": [25, 35, 46, 49, 52, 54, 54, 64, 65, 72, 74, 75, 79, 84, 92, 96, 104, 107, 115, 117, 264, 273, 276, 277], "highest_polar_longitudinal_frequency_cm-1": 288}, "structure": {"cell": {"a": 9.035, "c": 15.183}, "sites": [["Cs", "4a", 0, 0, 0.25], ["Cs", "8h", 0.156, 0.656, 0], ["Cd", "4b", 0, 0.5, 0.25], ["Cl", "4c", 0, 0, 0], ["Cl", "16l", 0.1532, 0.6532, 0.3479]], "relaxed_in": "r²SCAN+rVV10", "starting_structure": "a calculated one from the Materials Cloud three-dimensional crystals database, as copied in the data set Massive Atomic Diversity"}, "ground_state": {"method": "r²SCAN+rVV10", "program": "dft", "energy_above_hull_meV_per_atom": 28, "magnetic_order": "none"}, "notes_on_the_results": {"notes": ["Of the 4.32 that the ions add to the mean permittivity, 1.15 comes from the vibration at 91 cm⁻¹ (kinetic energy 80% Cl and 15% Cd), 0.87 from that at 36 cm⁻¹ (78% Cs and 16% Cl) and 0.52 from that at 61 cm⁻¹ (81% Cl and 10% Cd). The polar vibrations' mean frequency, weighted by what each adds and taken over inverse squares, is 60 cm⁻¹.", "The lowest optical vibration's kinetic energy is 40% Cs, 39% Cd and 21% Cl, and the highest one's 100% Cl.", "The structure's symmetry forbids piezoelectricity."]}, "run_times": {"this_property": ["r²SCAN+rVV10 finite-difference Γ-point phonons with their ground state (18 atoms, 16 k-points): 62 s on 16 vCPUs (AMD EPYC).", "r²SCAN DFPT permittivity and Born charges with their ground state (18 atoms, 16 k-points, further k-points of its own for the field's response): 16 s on 16 vCPUs (AMD EPYC).", "Together these used 21 vCPU-minutes."]}}